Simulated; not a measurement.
{"formula": "Ta6MoOs", "space_group": "I4/mmm", "property": "orbital make-up of the electronic states", "method": {"name": "r²SCAN, with Löwdin's projections of the states", "program": "our DFT code", "known_error": "In our tests on 61 crystals, our DFT code and VASP agreed within 0.05 eV on a centre and 1 point on a share nine times in ten, but another choice of orbitals often changes a share by 10 to 60% of itself, and typically moves a centre by 0.1 eV, or by 0.3 for an early metal's d and 0.7 for a metal's p."}, "notes": ["Our DFT code projects the states on free atoms' orbitals, made orthogonal by Löwdin's method, and our own script averages over energy, so counts and shares are approximate.", "A shell's centre is the mean energy of the middle 80% of its filled states, over all its element's atoms, and its marks are the means around their 10% and 90% points. Its count includes its share of the bonds, so a formally empty shell has one too.", "Energies are from the Fermi level, and states are counted down to −12 eV, or −17 for Ta 5d and Mo 4d. A shell may have gaps between its marks, so its centre is a mean and needn't be a level. Weight in a distant band can pull a mark far out, and the centre too.", "Densities of states are of both spins, and are converged to about 5%, except beside narrow peaks and in dips. Those at the Fermi level are averaged over about 0.1 eV, so beside a steep edge they take in its tail.", "The rest of the states lies in shells that aren't named, such as most elements' outer s, or in no orbital, as between the atoms. Most metals' empty p shells aren't projected on, so their neighbours' counts and shares take in part of that weight.", "These states are calculated without spin–orbit coupling, which would split Os 5d and Ta 5d."], "values": {"filled_shells": {"Ta 5d": {"electrons_per_atom": 4.0, "centre_eV": -2.1, "lower_mark_eV": -4.4, "upper_mark_eV": -0.5}, "Mo 4d": {"electrons_per_atom": 5.4, "centre_eV": -2.1, "lower_mark_eV": -4.4, "upper_mark_eV": -0.6}, "Os 5d": {"electrons_per_atom": 6.9, "centre_eV": -3.12, "lower_mark_eV": -4.6, "upper_mark_eV": -1.3}}, "states_at_the_fermi_level_per_eV_per_atom": 0.57, "mean_states_per_eV_per_atom_in_ranges_from_the_fermi_level": {"−1.5 to 0 eV": 1.18, "−0.3 to 0 eV": 0.73, "0 to 0.3 eV": 0.5, "0 to 1.5 eV": 0.47}, "shares_at_the_fermi_level_percent": {"Ta 5d": 67, "Mo 4d": 9, "Os 5d": 5, "the rest": 19}, "states_at_the_fermi_level_per_eV_per_atom_of_its_element": {"Ta 5d": 0.51, "Mo 4d": 0.4, "Os 5d": 0.22}}, "structure": {"cell": {"a": 4.544, "c": 13.235}, "sites": [["Ta", "4e", 0, 0, 0.2489], ["Ta", "8g", 0, 0.5, 0.1195], ["Mo", "2a", 0, 0, 0], ["Os", "2b", 0, 0, 0.5]], "relaxed_in": "r²SCAN", "starting_structure": "a calculated one from the Alexandria database"}, "ground_state": {"method": "r²SCAN", "program": "our DFT code", "energy_above_hull_meV_per_atom": 5, "magnetic_order": "none"}, "notes_on_the_results": {"notes": ["Within 1.5 eV of the Fermi level the density of states, per eV and atom and averaged over about 0.1 eV, is highest (1.45) at −0.85 eV. Within 1.5 eV of the Fermi level it is lowest (0.37) at +0.50 eV."]}, "run_times": {"this_property": ["Our DFT code, r²SCAN single point with density of states (8 atoms, 8×8×8 k-mesh, 15×15×15 k-mesh for the density of states): 22 s on 16 vCPUs (Intel Xeon)."]}}